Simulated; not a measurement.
{"formula": "EuAuSb", "space_group": "P6_3/mmc", "property": "sound speeds, the Debye temperature, and rough estimates of the thermal conductivity", "method": {"name": "Christoffel's equation for sound, starting from the crystal as relaxed in RPBE", "program": "dft", "run_in": "RPBE", "by_quantity": ["Debye temperature, longitudinal speed of sound, transverse speed of sound: RPBE, from the elastic constants"], "in_general": "The elastic constants, from strained cells in the ground state's own method, give the speeds and the Debye temperature. Cahill's model gives the conductivity of a glass, and Slack's formula a rough one for the crystal, with no scattering calculated and the anharmonicity guessed from Poisson's ratio. In our test on 51 measured crystals, with r²SCAN's elastic constants, Slack's was typically off by a factor of 2.6, either way. The ground state's own program gives the stresses. Our own scripts fit the elastic constants to them, and apply the published formulas."}, "structure": {"cell": {"a": 4.786, "c": 8.605}, "sites": [["Eu", "2a", 0, 0, 0], ["Au", "2c", "1/3", "2/3", 0.25], ["Sb", "2d", "1/3", "2/3", 0.75]], "relaxed_in": "RPBE", "starting_structure": "a measured one from the Crystallography Open Database"}, "values": {"longitudinal_sound_speed_of_a_polycrystal_in_km/s": 2.85, "shear_sound_speed_of_a_polycrystal_in_km/s": 1.58, "Debye_mean_of_the_sound_speeds_in_km/s": 1.74, "highest_sound_speed_in_any_direction_in_km/s": 3.36, "lowest_sound_speed_in_any_direction_in_km/s": 1.46, "acoustic_impedance_of_a_polycrystal_in_MRayl": 26.1, "Debye_temperature_from_the_elastic_constants_in_K": 169, "least_lattice_thermal_conductivity_at_300_K_by_Cahill's_model_in_W/(m_K)": 0.35, "lattice_thermal_conductivity_at_300_K_by_Slack's_formula_in_W/(m_K)": null}, "notes_on_the_results": {"notes": ["Sound, from the elastic constants by the DFT code's RPBE: in a polycrystal 2.85 km/s lengthwise and 1.58 in shear, from a bulk modulus of 44.1 GPa, a shear modulus of 22.7 GPa and a density of 9.16 g/cm³. Its acoustic impedance is 26.1 MRayl.", "The three waves' speeds in km/s are 3.36, 1.66 and 1.46 along a; 2.28, 1.46 and 1.46 along c. Over all directions they range from 1.46 to 3.36.", "Debye temperature: 169 K, from a mean speed of 1.74 km/s, which is over the single crystal's directions and weights the slowest waves most.", "Cahill's model gives 0.35 W/(m K) at 300 K for the conductivity that its lattice would have as a glass, which is roughly the least that it could have.", "In RPBE it is a metal, whose electrons carry and scatter heat, so Slack's estimate is left out."]}, "run_times": {"this_calculation": ["RPBE relaxation in a fixed cell for the elastic constants, 5 runs (6 atoms, 1,568 k-points, spin-polarised): from 11 s (1 step) to 4.8 min (5 steps) on 16 vCPUs, summing to 8.3 min."]}}